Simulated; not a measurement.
{"formula": "Zr6SnBi", "space_group": "Pm-3", "property": "relaxed structure and formation energy", "method": {"name": "r²SCAN", "program": "our DFT code", "known_error": "On alloys and other crystals with few anions or none in our tests, it missed measured formation enthalpies by 0.05 eV per atom and volumes by 1.5% on average. Its competing phases and elements may have used any of our builds. Put on one zero, their energies agreed within 0.13 meV per atom in nine of ten, but about one magnetic run in fifty ended in another state."}, "notes": ["A learned potential took the relaxation's first steps, and DFT finished it. No distortion of lower symmetry was looked for, except any that an order of spins or orbitals brings, so the crystal may be unstable against one.", "The values with spin–orbit coupling rest on a further run, with no atom moved and the spins started along c. All the others leave it out. In our tests on six compounds, our DFT code and VASP differed by 0.01 eV per atom on average in the coupling's effect on the formation energy.", "The hull is built from a list of measured and predicted phases of these elements, in the same method. Most of those were relaxed by a learned potential and then loosely by DFT, which in a few left the potential's cell as it was.", "In our tests the cohesive energies of 22 transition metals missed by 0.4 eV per atom on average, and a compound carries its elements' errors in proportion.", "Without spin–orbit coupling, which lowers free atoms of Tl, Pb, Bi and Po, the cohesive energy is too high.", "The states at the Fermi level are averaged over about 0.1 eV.", "The formation energy is relative to ω-Zr (lower in r²SCAN than its usual form), grey Sn and rhombohedral Bi.", "Our list of phases has no other structure of this formula, so none was compared.", "r²SCAN puts grey tin, the reference for Sn, about 0.1 eV per atom too far below white tin, the metal (against the real difference in Mehl et al., arXiv:2010.07168). So a metal's formation energy can be about 0.1 eV too high for each Sn atom, as our fit to measured intermetallics also finds, with a wide scatter. That changes its energy above the hull only where elemental Sn is a competing phase."], "caution": "Some of these results are doubtful; see the notes after them.", "structure": {"cell": {"a": 5.664}, "sites": [["Zr", "6f", 0.2469, 0, 0.5], ["Sn", "1a", 0, 0, 0], ["Bi", "1b", 0.5, 0.5, 0.5]], "relaxed_in": "r²SCAN", "before_relaxation": {"source": "a calculated one from the Alexandria database", "space_group": "Pm-3", "cell": {"a": 5.674}, "sites": [["Zr", "6f", 0.2468, 0, 0.5], ["Sn", "1a", 0, 0, 0], ["Bi", "1b", 0.5, 0.5, 0.5]]}}, "values": {"formation_energy_eV_per_atom": -0.332, "energy_above_hull_meV_per_atom": 41, "cohesive_energy_eV_per_atom": 5.29, "band_gap_eV": 0.0, "states_at_fermi_level_per_eV_per_atom": 1.3, "unenhanced_sommerfeld_coefficient_mJ_per_K2_per_mol_of_atoms": 3.07, "density_g_per_cm3": 7.99, "volume_Å3_per_atom": 22.72, "magnetic_order": "ferromagnetic", "kind_of_order_is_decided_in_this_method": false, "net_moment_μB_per_formula_unit": 0.28, "formation_energy_with_spin_orbit_eV_per_atom": -0.316, "band_gap_with_spin_orbit_eV": 0.0, "dimensions_of_bonding": 3, "is_polar": false, "nearest_neighbours_Å": {"Zr–Zr": 2.8, "Zr–Sn": 3.16, "Zr–Bi": 3.17}, "neighbours": {"Zr": "10 Zr (1 at 2.80, 1 at 2.87 and 8 at 3.47 Å), 2 Sn at 3.16 Å and 2 Bi at 3.17 Å", "Sn": "12 Zr at 3.16 Å [icosahedron]", "Bi": "12 Zr at 3.17 Å [icosahedron]"}, "lowest_mixture_of_other_formulas": [{"formula": "Zr3Bi", "space_group": "I-4", "share_of_atoms": 0.5, "formation_energy_eV_per_atom": -0.324, "structure_is_from": "the Materials Project"}, {"formula": "Zr5Sn3", "space_group": "P6_3/mcm", "share_of_atoms": 0.333, "formation_energy_eV_per_atom": -0.633, "structure_is_from": "the Materials Project"}, {"formula": "Zr", "share_of_atoms": 0.167}], "energy_above_that_mixture_meV_per_atom": 41}, "notes_on_the_results": {"notes": ["The magnetic order is undecided, since the lowest states are too close to rank with confidence. DFT often gives a metal weak moments that the real one lacks, so this one's may not be real.", "Its states at the Fermi level have no value with spin–orbit coupling, since the ground state and the further runs with it and without it don't all have the same net moment, which may or may not be the coupling's doing."]}, "run_times": {"relaxation_and_ground_state": ["The learned potential PET-MAD, first guess at the structure, which DFT may not use (8 atoms): 13 s on 4 vCPUs (Intel Xeon).", "Our DFT code, r²SCAN single point, 12 runs (8 atoms): from 5 s (250 k-points, light settings) to 71 s (250 k-points, spin-polarised, light settings) on 4 vCPUs, summing to 6.0 min.", "Our DFT code, r²SCAN single point, 4 runs (spin-polarised, light settings): from 11 s (16 atoms, 5×5×5 k-mesh) to 20 s (8 atoms, 250 k-points) on 16 vCPUs, summing to 64 s.", "Our DFT code, r²SCAN relaxation (8 atoms, 250 k-points, spin-polarised, 5 steps): 9 s on 16 vCPUs (AMD EPYC).", "Our DFT code, r²SCAN single point with band energies (8 atoms, 432 k-points, bands at 69 k-points, spin-polarised): 11 s on 16 vCPUs (AMD EPYC).", "Our DFT code, r²SCAN single point with density of states (8 atoms, 5×5×5 k-mesh, 10×10×10 k-mesh for the density of states, spin-polarised): 25 s on 16 vCPUs (Intel Xeon).", "Our DFT code, r²SCAN+SOC single point with density of states (8 atoms, 5×5×5 k-mesh, 10×10×10 k-mesh for the density of states): 40 s on 16 vCPUs (AMD EPYC).", "Together these used 64 vCPU-minutes."]}}